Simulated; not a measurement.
{"formula": "AgNiCrF6", "space_group": "P-31c", "property": "infrared spectrum", "method": {"name": "r²SCAN+U (U = 2.4 eV on Ni and 1 eV on Cr), from the harmonic vibrations at Γ and the Born charges, with those charges from Berry phases, and with the electronic permittivity in HSE06", "program": "dft", "known_error": "In our tests of r²SCAN on 200 measured infrared and Raman lines of 41 crystals, half of the frequencies were within 1.6% and nine in ten within 7%, soft ones worst, but no intensity was compared with a measurement; none of those tests was on a magnet."}, "notes": ["In our tests HSE06's electronic permittivity was 5% below the measured one in MnO, and 7 to 25% below PBEsol+U's in four oxides.", "By symmetry, the optical modes are 3A1g + 8Eg, seen in Raman spectra alone; 5A2u + 9Eu, seen in infrared spectra alone; and 4A1u + 5A2g, seen in neither.", "Only a few kinds of bond are examined in naming a mode's motion, so it may also stretch others.", "The lines are at their harmonic, transverse frequencies. Stability away from Γ wasn't calculated. Intensities are areas, averaged over directions and for a mole of the formula as it's written. A relative one has the largest as 100, and is null where symmetry forbids the line. Brackets give the direction of the field that is absorbed. Only the main shares of the kinetic energy are given.", "The remaining notes are on the crystal's structure and ground state.", "In our tests on five chlorides and bromides, the gap in r²SCAN with a U was up to 1.5 eV too narrow. We have tested no fluoride, whose gap may be several eV too narrow.", "r²SCAN+U can choose the wrong magnetic order, or give one to a crystal that really has none."], "caution": "The crystal's structure or ground state is in some doubt; see the notes after the results.", "structure": {"cell": {"a": 5.212, "c": 10.395}, "sites": [["Ag", "2b", 0, 0, 0], ["Ni", "2c", "1/3", "2/3", 0.25], ["Cr", "2d", "2/3", "1/3", 0.25], ["F", "12i", 0.0134, 0.3723, 0.6485]], "relaxed_in": "r²SCAN+U (U = 2.4 eV on Ni and 1 eV on Cr)", "starting_structure": "a calculated one from the Alexandria database"}, "values": {"infrared_active_lines": 14, "strongest_line_cm-1": 505, "its_intensity_km_per_mol": 744, "total_intensity_km_per_mol": 2085, "highest_polar_longitudinal_frequency_cm-1": 592, "lines": [{"frequency_cm-1": 50, "symmetry": "Eg", "relative_intensity": null, "raman_active": true, "kinetic_energy": "F 51%, Ni 26%, Cr 22%"}, {"frequency_cm-1": 74, "symmetry": "Eu (⊥ c)", "relative_intensity": 0, "raman_active": false, "kinetic_energy": "Ag 99%"}, {"frequency_cm-1": 74, "symmetry": "A2g", "relative_intensity": null, "raman_active": false, "kinetic_energy": "F 59%, Ni 21%, Cr 19%"}, {"frequency_cm-1": 93, "symmetry": "A2u (∥ c)", "relative_intensity": 4, "raman_active": false, "kinetic_energy": "Ag 51%, F 44%"}, {"frequency_cm-1": 94, "symmetry": "Eu (⊥ c)", "relative_intensity": 7, "raman_active": false, "kinetic_energy": "Ag 67%, F 18%"}, {"frequency_cm-1": 112, "symmetry": "A1u", "relative_intensity": null, "raman_active": false, "kinetic_energy": "Ag 99%"}, {"frequency_cm-1": 144, "symmetry": "Eu (⊥ c)", "relative_intensity": 0, "raman_active": false, "kinetic_energy": "F 97%"}, {"frequency_cm-1": 150, "symmetry": "Eg", "relative_intensity": null, "raman_active": true, "kinetic_energy": "F 98%"}, {"frequency_cm-1": 160, "symmetry": "A2g", "relative_intensity": null, "raman_active": false, "kinetic_energy": "Ni 52%, F 38%"}, {"frequency_cm-1": 165, "symmetry": "A2u (∥ c)", "relative_intensity": 0, "raman_active": false, "kinetic_energy": "Ni 53%, F 30%"}, {"frequency_cm-1": 211, "symmetry": "A2u (∥ c)", "relative_intensity": 1, "raman_active": false, "kinetic_energy": "F 60%, Cr 28%"}, {"frequency_cm-1": 211, "symmetry": "A2g", "relative_intensity": null, "raman_active": false, "kinetic_energy": "F 67%, Cr 31%"}, {"frequency_cm-1": 216, "symmetry": "A1u", "relative_intensity": null, "raman_active": false, "kinetic_energy": "F 100%"}, {"frequency_cm-1": 217, "symmetry": "Eu (⊥ c)", "relative_intensity": 8, "raman_active": false, "kinetic_energy": "F 85%"}, {"frequency_cm-1": 220, "symmetry": "A1g", "relative_intensity": null, "raman_active": true, "kinetic_energy": "F 100%"}, {"frequency_cm-1": 222, "symmetry": "Eg", "relative_intensity": null, "raman_active": true, "kinetic_energy": "F 85%"}, {"frequency_cm-1": 281, "symmetry": "Eg", "relative_intensity": null, "raman_active": true, "kinetic_energy": "F 40%, Ni 34%, Cr 26%"}, {"frequency_cm-1": 282, "symmetry": "Eu (⊥ c)", "relative_intensity": 6, "raman_active": false, "kinetic_energy": "F 37%, Ni 36%, Cr 26%"}, {"frequency_cm-1": 307, "symmetry": "Eg", "relative_intensity": null, "raman_active": true, "kinetic_energy": "F 96%", "motion": "stretches Ni–F"}, {"frequency_cm-1": 315, "symmetry": "Eu (⊥ c)", "relative_intensity": 2, "raman_active": false, "kinetic_energy": "F 95%", "motion": "stretches Ni–F"}, {"frequency_cm-1": 365, "symmetry": "A2u (∥ c)", "relative_intensity": 6, "raman_active": false, "kinetic_energy": "F 78%, Ni 22%", "motion": "stretches Ni–F"}, {"frequency_cm-1": 371, "symmetry": "A2g", "relative_intensity": null, "raman_active": false, "kinetic_energy": "F 79%, Ni 20%", "motion": "stretches Ni–F"}, {"frequency_cm-1": 393, "symmetry": "Eg", "relative_intensity": null, "raman_active": true, "kinetic_energy": "F 78%, Ni 18%", "motion": "stretches Ni–F"}, {"frequency_cm-1": 397, "symmetry": "Eu (⊥ c)", "relative_intensity": 78, "raman_active": false, "kinetic_energy": "F 78%, Ni 16%", "motion": "stretches Ni–F"}, {"frequency_cm-1": 421, "symmetry": "Eg", "relative_intensity": null, "raman_active": true, "kinetic_energy": "F 98%", "motion": "stretches Cr–F"}, {"frequency_cm-1": 429, "symmetry": "Eu (⊥ c)", "relative_intensity": 13, "raman_active": false, "kinetic_energy": "F 97%", "motion": "stretches Cr–F"}, {"frequency_cm-1": 434, "symmetry": "A1g", "relative_intensity": null, "raman_active": true, "kinetic_energy": "F 100%", "motion": "stretches Ni–F"}, {"frequency_cm-1": 434, "symmetry": "A1u", "relative_intensity": null, "raman_active": false, "kinetic_energy": "F 99%", "motion": "stretches Ni–F"}, {"frequency_cm-1": 500, "symmetry": "Eg", "relative_intensity": null, "raman_active": true, "kinetic_energy": "F 54%, Cr 45%", "motion": "stretches Cr–F"}, {"frequency_cm-1": 505, "symmetry": "Eu (⊥ c)", "relative_intensity": 100, "raman_active": false, "kinetic_energy": "F 57%, Cr 42%", "motion": "stretches Cr–F"}, {"frequency_cm-1": 513, "symmetry": "A2u (∥ c)", "relative_intensity": 56, "raman_active": false, "kinetic_energy": "F 54%, Cr 43%", "motion": "stretches Cr–F"}, {"frequency_cm-1": 516, "symmetry": "A1u", "relative_intensity": null, "raman_active": false, "kinetic_energy": "F 100%", "motion": "stretches Cr–F"}, {"frequency_cm-1": 517, "symmetry": "A1g", "relative_intensity": null, "raman_active": true, "kinetic_energy": "F 100%", "motion": "stretches Cr–F"}, {"frequency_cm-1": 581, "symmetry": "A2g", "relative_intensity": null, "raman_active": false, "kinetic_energy": "F 57%, Cr 39%", "motion": "stretches Cr–F"}]}, "ground_state": {"method": "r²SCAN+U", "program": "dft", "energy_above_hull_meV_per_atom": 27, "magnetic_order": "ferrimagnetic", "kind_of_order_is_decided_in_this_method": false}, "notes_on_the_results": {"notes": ["The Born charges, as means over directions and each element's atoms, are 1.40 for Ag, 2.07 for Ni, 3.06 for Cr and −1.09 for F. A line's dipole needn't follow from the mean Born charges, since their principal values run from 1.50 to 2.35 for Ni and from −1.61 to −0.52 for F.", "The remaining notes are on the crystal's structure and ground state.", "The magnetic order is undecided, since the lowest states are too close to rank with confidence.", "The gap depends on the order: in r²SCAN+U and on the same k-points, another state, with opposed spins and no net moment, has a gap that is 0.16 eV wider."]}, "run_times": {"this_property": ["r²SCAN+U finite-difference Γ-point phonons with their ground state (18 atoms, 48 k-points, spin-polarised): 2.3 min on 16 vCPUs (Intel Xeon).", "r²SCAN+U single point with Berry-phase polarisation (18 atoms, 75 k-points, spin-polarised): 16 s on 4 vCPUs (AMD EPYC).", "r²SCAN+U single point with Berry-phase polarisation, 9 runs (18 atoms, 75 k-points, spin-polarised): 22 to 83 s each on 16 vCPUs, summing to 6.5 min.", "HSE06 single point (18 atoms, 12 k-points, spin-polarised): 13 s on 16 vCPUs (AMD EPYC).", "HSE06 DFPT permittivity and Born charges with their ground state (18 atoms, 12 k-points, further k-points of its own for the field's response, spin-polarised): 4.6 min on 16 vCPUs (Intel Xeon).", "Together these used 3.7 vCPU-hours."]}}